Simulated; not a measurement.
{"material": "amorphous InTaO₄ on GaN", "family": "amorphous insulators on GaN and silicon carbide", "design": {"channel": "GaN", "host": "In", "guest": "Ta", "share": 0.5, "nitrogen": 0}, "what": "one periodic stack of amorphous InTaO₄ and GaN(0001), with two interfaces", "formula": "Ga120In18Ta18H18N120O81", "method": "Quenched from the melt with the learned potential PET-MAD, and partly relaxed in r²SCAN with the channel's inner planes held. The barriers use this stack's line-up, HSE06 edges for the channel, and dielectric-dependent PBE0 edges for the vibrating glass. The channel is two mirrored halves, whose backs are capped with hydrogen and face each other across a gap.", "check_against_measurements": {"summary": "Barriers for holes were compared with 18 photoemission values from three groups, mostly of simple oxides on GaN. A change of insulator within one group's values was 0.63 eV off, against 1.03 eV for predicting no change, but among the metal oxides alone it was hardly better than predicting no change. Barriers for electrons failed the same check (1.6 eV off, no better than no change), and oxynitrides, the interface's own dipole and the other properties are unchecked.", "properties": {"barrier for holes": {"bar": "missed, with an error in a change of 0.63 eV, where 0.5 was allowed and predicting no change gives 1.03", "least_change_taken_as_resolved": "0.65 eV"}}, "failed": {"barrier for electrons": "an error in a change of 1.63 eV, against a bar of 0.50 and 1.60 for predicting no change"}}, "known_limit": "Against 12 measured cases on GaN and SiC, ten of this method's conduction edges were within about 0.8 eV, as often high as low. MgO's was about 3 eV too low, and that of an oxide of Al and Ti 1.5 eV too high. So a change in the barrier for electrons between insulators was no better than predicting none.", "caveats": ["By our own rule, a cell is partly crystallised if its cations' strongest Bragg peak is over half a perfect crystal's. Glassy ones have 0.15 to 0.4 of it, and some lie between.", "The hybrid's gaps of these glasses can miss those of real films by about 2 eV either way. Silica's is 9.9 eV against a measured 8.9 (Afanas'ev and Stesmans, 2000), and MgO's barriers on GaN are 2.3 eV for holes and 0.1 for electrons, against a measured 1.2 and 2.8 (Supardan and colleagues, 2019)."], "against_photoemission": "This very pair wasn't compared. In the check's Ta₂O₅ on GaN, the insulator's conduction edge over the channel's valence edge is 0.78 eV above one group's measured value, and the barrier for holes is 0.44 eV above one group's measured value. This design may miss by another amount.", "quench_ps": 13.8, "partly_crystallised": false, "strongest_bragg_peak_of_the_cations": 0.225, "barriers_ev": {"electrons": 0.559, "holes": 1.003}, "r2scan_gap_at_one_k_point_ev": 2.393, "largest_force_left_ev_angstrom": 0.113, "structure_from_learned_potential": {"lattice_angstrom": [[9.567, 5.524, 0.0], [-9.567, 5.524, 0.0], [0.0, 0.0, 46.35]], "sites_fractional": [["Ga", 0.0027, 0.5009, 0.6062], ["Ga", 0.164, 0.8318, 0.6041], ["Ga", 0.9953, 0.0001, 0.6041], ["Ga", 0.1645, 0.3355, 0.6053], ["Ga", 0.3331, 0.669, 0.6026], ["Ga", 0.3311, 0.1654, 0.6051], ["Ga", 0.4966, 0.5012, 0.607], ["Ga", 0.6637, 0.8332, 0.6024], ["Ga", 0.4982, 0.0009, 0.605], ["Ga", 0.666, 0.3341, 0.6068], ["Ga", 0.8312, 0.6678, 0.608], ["Ga", 0.8356, 0.1713, 0.6037], ["N", 0.1634, 0.6661, 0.5901], ["N", 0.3303, 0.9997, 0.5912], ["N", 0.1655, 0.1673, 0.592], ["N", 0.3326, 0.5003, 0.5913], ["N", 0.4988, 0.8373, 0.5901], ["N", 0.4991, 0.3342, 0.5924], ["N", 0.6647, 0.6644, 0.592], ["N", 0.8314, 0.0027, 0.5899], ["N", 0.6667, 0.1693, 0.5919], ["N", 0.8333, 0.5009, 0.5936], ["N", 0.9958, 0.8321, 0.5918], ["N", 0.0007, 0.3363, 0.5906], ["Ga", 0.1656, 0.6662, 0.5488], ["Ga", 0.3328, 0.9999, 0.5492], ["Ga", 0.1667, 0.1668, 0.5496], ["Ga", 0.3337, 0.4997, 0.5493], ["Ga", 0.4998, 0.8344, 0.5486], ["Ga", 0.5003, 0.3338, 0.55], ["Ga", 0.6666, 0.6655, 0.5497], ["Ga", 0.8334, 0.0008, 0.5486], ["Ga", 0.6667, 0.1674, 0.5496], ["Ga", 0.8336, 0.5003, 0.5505], ["Ga", 0.9989, 0.8325, 0.5496], ["Ga", 0.0005, 0.3342, 0.549], ["N", 0.0, 0.5, 0.5355], ["N", 0.1667, 0.8333, 0.5355], ["N", 0.0, 0.0, 0.5355], ["N", 0.1667, 0.3333, 0.5355], ["N", 0.3333, 0.6667, 0.5355], ["N", 0.3333, 0.1667, 0.5355], ["N", 0.5, 0.5, 0.5355], ["N", 0.6667, 0.8333, 0.5355], ["N", 0.5, 0.0, 0.5355], ["N", 0.6667, 0.3333, 0.5355], ["N", 0.8333, 0.6667, 0.5355], ["N", 0.8333, 0.1667, 0.5355], ["Ga", 0.0, 0.5, 0.4933], ["Ga", 0.1667, 0.8333, 0.4933], ["Ga", 0.0, 0.0, 0.4933], ["Ga", 0.1667, 0.3333, 0.4933], ["Ga", 0.3333, 0.6667, 0.4933], ["Ga", 0.3333, 0.1667, 0.4933], ["Ga", 0.5, 0.5, 0.4933], ["Ga", 0.6667, 0.8333, 0.4933], ["Ga", 0.5, 0.0, 0.4933], ["Ga", 0.6667, 0.3333, 0.4933], ["Ga", 0.8333, 0.6667, 0.4933], ["Ga", 0.8333, 0.1667, 0.4933], ["N", 0.1667, 0.6667, 0.4795], ["N", 0.3333, 1.0, 0.4795], ["N", 0.1667, 0.1667, 0.4795], ["N", 0.3333, 0.5, 0.4795], ["N", 0.5, 0.8333, 0.4795], ["N", 0.5, 0.3333, 0.4795], ["N", 0.6667, 0.6667, 0.4795], ["N", 0.8333, 1.0, 0.4795], ["N", 0.6667, 0.1667, 0.4795], ["N", 0.8333, 0.5, 0.4795], ["N", 0.0, 0.8333, 0.4795], ["N", 1.0, 0.3333, 0.4795], ["Ga", 0.1667, 0.6667, 0.4372], ["Ga", 0.3333, 1.0, 0.4372], ["Ga", 0.1667, 0.1667, 0.4372], ["Ga", 0.3333, 0.5, 0.4372], ["Ga", 0.5, 0.8333, 0.4372], ["Ga", 0.5, 0.3333, 0.4372], ["Ga", 0.6667, 0.6667, 0.4372], ["Ga", 0.8333, 1.0, 0.4372], ["Ga", 0.6667, 0.1667, 0.4372], ["Ga", 0.8333, 0.5, 0.4372], ["Ga", 0.0, 0.8333, 0.4372], ["Ga", 1.0, 0.3333, 0.4372], ["N", 0.0, 0.5, 0.4234], ["N", 0.1667, 0.8333, 0.4234], ["N", 0.0, 0.0, 0.4234], ["N", 0.1667, 0.3333, 0.4234], ["N", 0.3333, 0.6667, 0.4234], ["N", 0.3333, 0.1667, 0.4234], ["N", 0.5, 0.5, 0.4234], ["N", 0.6667, 0.8333, 0.4234], ["N", 0.5, 0.0, 0.4234], ["N", 0.6667, 0.3333, 0.4234], ["N", 0.8333, 0.6667, 0.4234], ["N", 0.8333, 0.1667, 0.4234], ["Ga", 0.0, 0.5, 0.3812], ["Ga", 0.1667, 0.8333, 0.3812], ["Ga", 0.0, 0.0, 0.3812], ["Ga", 0.1667, 0.3333, 0.3812], ["Ga", 0.3333, 0.6667, 0.3812], ["Ga", 0.3333, 0.1667, 0.3812], ["Ga", 0.5, 0.5, 0.3812], ["Ga", 0.6667, 0.8333, 0.3812], ["Ga", 0.5, 0.0, 0.3812], ["Ga", 0.6667, 0.3333, 0.3812], ["Ga", 0.8333, 0.6667, 0.3812], ["Ga", 0.8333, 0.1667, 0.3812], ["N", 0.1667, 0.6667, 0.3674], ["N", 0.3333, 1.0, 0.3674], ["N", 0.1667, 0.1667, 0.3674], ["N", 0.3333, 0.5, 0.3674], ["N", 0.5, 0.8333, 0.3674], ["N", 0.5, 0.3333, 0.3674], ["N", 0.6667, 0.6667, 0.3674], ["N", 0.8333, 1.0, 0.3674], ["N", 0.6667, 0.1667, 0.3674], ["N", 0.8333, 0.5, 0.3674], ["N", 0.0, 0.8333, 0.3674], ["N", 1.0, 0.3333, 0.3674], ["H", 0.3333, 1.0, 0.3454], ["H", 0.1667, 0.1667, 0.3454], ["H", 0.3333, 0.5, 0.3454], ["H", 0.5, 0.8333, 0.3454], ["H", 0.6667, 0.6667, 0.3454], ["H", 0.6667, 0.1667, 0.3454], ["H", 0.8333, 0.5, 0.3454], ["H", 0.0, 0.8333, 0.3454], ["H", 1.0, 0.3333, 0.3454], ["Ga", 0.9954, 0.4945, 0.0008], ["Ga", 0.1674, 0.8334, 0.0022], ["Ga", 0.9988, 0.9966, 0.0027], ["Ga", 0.161, 0.3272, 0.0009], ["Ga", 0.3298, 0.6641, 0.999], ["Ga", 0.3334, 0.1631, 0.0001], ["Ga", 0.5, 0.4968, 0.9997], ["Ga", 0.6623, 0.831, 0.9981], ["Ga", 0.4982, 0.9976, 0.9982], ["Ga", 0.664, 0.3317, 0.001], ["Ga", 0.8296, 0.6638, 0.9985], ["Ga", 0.829, 0.1643, 0.0013], ["N", 0.1656, 0.6643, 0.0139], ["N", 0.3354, 0.9987, 0.0144], ["N", 0.1665, 0.1642, 0.0144], ["N", 0.3304, 0.4967, 0.0126], ["N", 0.4965, 0.8306, 0.0129], ["N", 0.4959, 0.3303, 0.0142], ["N", 0.6648, 0.666, 0.0129], ["N", 0.8301, 0.9961, 0.0135], ["N", 0.6624, 0.1634, 0.014], ["N", 0.829, 0.4994, 0.0143], ["N", 0.9958, 0.8284, 0.0144], ["N", 0.9971, 0.3284, 0.0148], ["Ga", 0.167, 0.6662, 0.0559], ["Ga", 0.3346, 0.0003, 0.0561], ["Ga", 0.1674, 0.1668, 0.0563], ["Ga", 0.3334, 0.5, 0.0554], ["Ga", 0.4997, 0.8333, 0.0552], ["Ga", 0.4994, 0.333, 0.056], ["Ga", 0.667, 0.667, 0.0553], ["Ga", 0.8322, 0.999, 0.0559], ["Ga", 0.6656, 0.166, 0.0559], ["Ga", 0.8327, 0.5004, 0.0559], ["Ga", 0.9989, 0.8318, 0.0563], ["Ga", 0.9997, 0.3328, 0.0564], ["N", 0.0, 0.5, 0.0698], ["N", 0.1667, 0.8333, 0.0698], ["N", 0.0, 0.0, 0.0698], ["N", 0.1667, 0.3333, 0.0698], ["N", 0.3333, 0.6667, 0.0698], ["N", 0.3333, 0.1667, 0.0698], ["N", 0.5, 0.5, 0.0698], ["N", 0.6667, 0.8333, 0.0698], ["N", 0.5, 0.0, 0.0698], ["N", 0.6667, 0.3333, 0.0698], ["N", 0.8333, 0.6667, 0.0698], ["N", 0.8333, 0.1667, 0.0698], ["Ga", 0.0, 0.5, 0.1121], ["Ga", 0.1667, 0.8333, 0.1121], ["Ga", 0.0, 0.0, 0.1121], ["Ga", 0.1667, 0.3333, 0.1121], ["Ga", 0.3333, 0.6667, 0.1121], ["Ga", 0.3333, 0.1667, 0.1121], ["Ga", 0.5, 0.5, 0.1121], ["Ga", 0.6667, 0.8333, 0.1121], ["Ga", 0.5, 0.0, 0.1121], ["Ga", 0.6667, 0.3333, 0.1121], ["Ga", 0.8333, 0.6667, 0.1121], ["Ga", 0.8333, 0.1667, 0.1121], ["N", 0.1667, 0.6667, 0.1259], ["N", 0.3333, 1.0, 0.1259], ["N", 0.1667, 0.1667, 0.1259], ["N", 0.3333, 0.5, 0.1259], ["N", 0.5, 0.8333, 0.1259], ["N", 0.5, 0.3333, 0.1259], ["N", 0.6667, 0.6667, 0.1259], ["N", 0.8333, 1.0, 0.1259], ["N", 0.6667, 0.1667, 0.1259], ["N", 0.8333, 0.5, 0.1259], ["N", 0.0, 0.8333, 0.1259], ["N", 1.0, 0.3333, 0.1259], ["Ga", 0.1667, 0.6667, 0.1681], ["Ga", 0.3333, 1.0, 0.1681], ["Ga", 0.1667, 0.1667, 0.1681], ["Ga", 0.3333, 0.5, 0.1681], ["Ga", 0.5, 0.8333, 0.1681], ["Ga", 0.5, 0.3333, 0.1681], ["Ga", 0.6667, 0.6667, 0.1681], ["Ga", 0.8333, 1.0, 0.1681], ["Ga", 0.6667, 0.1667, 0.1681], ["Ga", 0.8333, 0.5, 0.1681], ["Ga", 0.0, 0.8333, 0.1681], ["Ga", 1.0, 0.3333, 0.1681], ["N", 0.0, 0.5, 0.1819], ["N", 0.1667, 0.8333, 0.1819], ["N", 0.0, 0.0, 0.1819], ["N", 0.1667, 0.3333, 0.1819], ["N", 0.3333, 0.6667, 0.1819], ["N", 0.3333, 0.1667, 0.1819], ["N", 0.5, 0.5, 0.1819], ["N", 0.6667, 0.8333, 0.1819], ["N", 0.5, 0.0, 0.1819], ["N", 0.6667, 0.3333, 0.1819], ["N", 0.8333, 0.6667, 0.1819], ["N", 0.8333, 0.1667, 0.1819], ["Ga", 0.0, 0.5, 0.2241], ["Ga", 0.1667, 0.8333, 0.2241], ["Ga", 0.0, 0.0, 0.2241], ["Ga", 0.1667, 0.3333, 0.2241], ["Ga", 0.3333, 0.6667, 0.2241], ["Ga", 0.3333, 0.1667, 0.2241], ["Ga", 0.5, 0.5, 0.2241], ["Ga", 0.6667, 0.8333, 0.2241], ["Ga", 0.5, 0.0, 0.2241], ["Ga", 0.6667, 0.3333, 0.2241], ["Ga", 0.8333, 0.6667, 0.2241], ["Ga", 0.8333, 0.1667, 0.2241], ["N", 0.1667, 0.6667, 0.2379], ["N", 0.3333, 1.0, 0.2379], ["N", 0.1667, 0.1667, 0.2379], ["N", 0.3333, 0.5, 0.2379], ["N", 0.5, 0.8333, 0.2379], ["N", 0.5, 0.3333, 0.2379], ["N", 0.6667, 0.6667, 0.2379], ["N", 0.8333, 1.0, 0.2379], ["N", 0.6667, 0.1667, 0.2379], ["N", 0.8333, 0.5, 0.2379], ["N", 0.0, 0.8333, 0.2379], ["N", 1.0, 0.3333, 0.2379], ["H", 0.3333, 1.0, 0.26], ["H", 0.1667, 0.1667, 0.26], ["H", 0.3333, 0.5, 0.26], ["H", 0.5, 0.8333, 0.26], ["H", 0.6667, 0.6667, 0.26], ["H", 0.6667, 0.1667, 0.26], ["H", 0.8333, 0.5, 0.26], ["H", 0.0, 0.8333, 0.26], ["H", 1.0, 0.3333, 0.26], ["O", 0.8628, 0.1799, 0.6437], ["Ta", 0.4452, 0.1148, 0.7468], ["O", 0.1586, 0.6157, 0.7566], ["O", 0.0348, 0.4991, 0.6457], ["O", 0.7797, 0.9564, 0.85], ["O", 0.7061, 0.4224, 0.8046], ["O", 0.8084, 0.3515, 0.854], ["In", 0.3244, 0.4795, 0.9417], ["O", 0.717, 0.9713, 0.796], ["Ta", 0.8051, 0.996, 0.6628], ["O", 0.714, 0.6395, 0.7128], ["O", 0.8272, 0.6633, 0.9575], ["In", 0.4724, 0.8269, 0.9327], ["O", 0.8073, 0.2528, 0.77], ["O", 0.3305, 0.6558, 0.9581], ["O", 0.9812, 0.5614, 0.8106], ["O", 0.6962, 0.6165, 0.9044], ["In", 0.9776, 0.167, 0.9383], ["O", 0.3406, 0.8009, 0.6936], ["Ta", 0.9418, 0.4213, 0.8871], ["O", 0.6503, 0.3307, 0.6479], ["O", 0.6497, 0.4686, 0.8571], ["O", 0.7072, 0.7417, 0.775], ["In", 0.5548, 0.5951, 0.8713], ["O", 0.055, 0.2728, 0.8083], ["Ta", 0.7542, 0.7961, 0.7355], ["O", 0.865, 0.5376, 0.7507], ["O", 0.6491, 0.8315, 0.9585], ["O", 0.6644, 0.8537, 0.6413], ["O", 0.3736, 0.8284, 0.8929], ["O", 0.4925, 0.0438, 0.6433], ["In", 0.0074, 0.6527, 0.9421], ["O", 0.363, 0.4461, 0.9004], ["O", 0.154, 0.3136, 0.9602], ["O", 0.1937, 0.8896, 0.8487], ["O", 0.9495, 0.255, 0.8998], ["O", 0.2273, 0.0759, 0.804], ["O", 0.5711, 0.7798, 0.724], ["O", 0.9603, 0.9819, 0.6432], ["O", 0.0862, 0.5749, 0.9091], ["Ta", 0.1881, 0.4011, 0.8327], ["Ta", 0.0209, 0.3414, 0.6759], ["In", 0.1685, 0.7603, 0.8828], ["O", 0.9816, 0.4822, 0.9627], ["O", 0.0538, 0.704, 0.6921], ["O", 0.0947, 0.4404, 0.8602], ["Ta", 0.747, 0.8228, 0.8145], ["O", 0.8248, 0.6681, 0.6483], ["In", 0.6519, 0.5339, 0.674], ["O", 0.5761, 0.7244, 0.8352], ["O", 0.499, 0.4886, 0.9598], ["O", 0.338, 0.171, 0.6462], ["O", 0.5213, 0.0334, 0.8395], ["O", 0.152, 0.2882, 0.7007], ["In", 0.6039, 0.2439, 0.871], ["Ta", 0.4944, 0.1802, 0.6671], ["O", 0.9037, 0.3754, 0.699], ["O", 0.2055, 0.1359, 0.9083], ["Ta", 0.1555, 0.6691, 0.7937], ["In", 0.5382, 0.967, 0.7956], ["O", 0.9618, 0.6042, 0.8673], ["In", 0.9089, 0.1359, 0.7783], ["O", 0.3681, 0.4236, 0.8474], ["O", 0.3947, 0.1789, 0.8534], ["O", 0.5055, 0.9977, 0.9579], ["O", 0.0878, 0.1446, 0.7548], ["O", 0.9438, 0.9629, 0.7989], ["O", 0.825, 0.7117, 0.8285], ["In", 0.947, 0.0916, 0.8725], ["O", 0.4865, 0.3338, 0.6896], ["Ta", 0.1554, 0.9989, 0.9394], ["O", 0.1463, 0.2158, 0.8594], ["Ta", 0.3256, 0.275, 0.8804], ["O", 0.158, 0.8436, 0.9627], ["O", 0.0822, 0.8387, 0.9129], ["O", 0.6504, 0.996, 0.6846], ["O", 0.3259, 0.6928, 0.6409], ["O", 0.1659, 0.5268, 0.6915], ["O", 0.2597, 0.0481, 0.7474], ["In", 0.5741, 0.919, 0.8694], ["O", 0.8478, 0.8982, 0.6932], ["O", 0.1463, 0.8091, 0.6436], ["O", 0.8261, 0.0041, 0.7397], ["O", 0.4756, 0.1171, 0.788], ["O", 0.9627, 0.879, 0.7403], ["Ta", 0.1905, 0.6791, 0.6664], ["O", 0.2422, 0.5682, 0.8115], ["In", 0.7606, 0.7944, 0.9278], ["Ta", 0.5122, 0.8999, 0.7108], ["O", 0.6312, 0.0981, 0.8962], ["O", 0.0902, 0.8055, 0.7831], ["O", 0.4838, 0.4985, 0.6469], ["O", 0.8189, 0.1578, 0.9615], ["O", 0.1239, 0.0293, 0.6939], ["Ta", 0.7431, 0.3778, 0.7688], ["O", 0.3087, 0.1238, 0.9609], ["O", 0.0136, 0.0028, 0.9619], ["O", 0.4972, 0.9663, 0.749], ["O", 0.3253, 0.849, 0.8047], ["O", 0.4915, 0.2954, 0.9018], ["Ta", 0.3313, 0.0225, 0.8267], ["O", 0.7862, 0.3843, 0.9117], ["O", 0.5853, 0.7808, 0.8994], ["O", 0.9165, 0.1494, 0.6922], ["O", 0.9111, 0.9898, 0.9118], ["O", 0.1585, 0.3343, 0.6449], ["In", 0.6354, 0.4519, 0.9321], ["Ta", 0.8214, 0.5402, 0.8372], ["In", 0.0184, 0.5586, 0.7231], ["O", 0.577, 0.3077, 0.7458], ["In", 0.6729, 0.1804, 0.9374], ["O", 0.481, 0.0886, 0.7047], ["Ta", 0.0857, 0.9661, 0.7746], ["In", 1.0, 0.8401, 0.6713], ["O", 0.6361, 0.314, 0.962], ["Ta", 0.0197, 0.0837, 0.7162], ["In", 0.3108, 0.3304, 0.671]]}, "structure_after_r2scan": {"lattice_angstrom": [[9.567, 5.524, 0.0], [-9.567, 5.524, 0.0], [0.0, 0.0, 46.35]], "sites_fractional": [["Ga", 0.005, 0.5008, 0.6065], ["Ga", 0.1665, 0.8319, 0.6043], ["Ga", 0.9975, 0.9999, 0.6043], ["Ga", 0.1669, 0.3356, 0.6054], ["Ga", 0.3353, 0.6693, 0.6025], ["Ga", 0.3331, 0.1658, 0.605], ["Ga", 0.4994, 0.502, 0.607], ["Ga", 0.6656, 0.8336, 0.6026], ["Ga", 0.5002, 0.0009, 0.6047], ["Ga", 0.6682, 0.3343, 0.6065], ["Ga", 0.8337, 0.668, 0.608], ["Ga", 0.8375, 0.1709, 0.6038], ["N", 0.1652, 0.666, 0.5903], ["N", 0.3322, 0.9999, 0.5912], ["N", 0.1672, 0.1674, 0.5921], ["N", 0.3348, 0.5006, 0.5914], ["N", 0.5011, 0.8375, 0.5901], ["N", 0.5012, 0.3347, 0.5923], ["N", 0.6673, 0.6653, 0.5921], ["N", 0.8337, 0.0028, 0.59], ["N", 0.669, 0.1695, 0.5918], ["N", 0.8359, 0.5012, 0.5936], ["N", 0.9984, 0.8323, 0.5919], ["N", 0.0028, 0.3364, 0.5908], ["Ga", 0.1657, 0.6662, 0.5489], ["Ga", 0.333, 0.9999, 0.5492], ["Ga", 0.1668, 0.1669, 0.5496], ["Ga", 0.3339, 0.4997, 0.5494], ["Ga", 0.5002, 0.8344, 0.5486], ["Ga", 0.5005, 0.3339, 0.5499], ["Ga", 0.6669, 0.6657, 0.5498], ["Ga", 0.8336, 0.0008, 0.5487], ["Ga", 0.6671, 0.1674, 0.5495], ["Ga", 0.834, 0.5005, 0.5505], ["Ga", 0.9992, 0.8325, 0.5497], ["Ga", 0.0008, 0.3344, 0.5492], ["N", 0.0, 0.5, 0.5355], ["N", 0.1667, 0.8333, 0.5355], ["N", 0.0, 0.0, 0.5355], ["N", 0.1667, 0.3333, 0.5355], ["N", 0.3333, 0.6667, 0.5355], ["N", 0.3333, 0.1667, 0.5355], ["N", 0.5, 0.5, 0.5355], ["N", 0.6667, 0.8333, 0.5355], ["N", 0.5, 0.0, 0.5355], ["N", 0.6667, 0.3333, 0.5355], ["N", 0.8333, 0.6667, 0.5355], ["N", 0.8333, 0.1667, 0.5355], ["Ga", 0.0, 0.5, 0.4933], ["Ga", 0.1667, 0.8333, 0.4933], ["Ga", 0.0, 0.0, 0.4933], ["Ga", 0.1667, 0.3333, 0.4933], ["Ga", 0.3333, 0.6667, 0.4933], ["Ga", 0.3333, 0.1667, 0.4933], ["Ga", 0.5, 0.5, 0.4933], ["Ga", 0.6667, 0.8333, 0.4933], ["Ga", 0.5, 0.0, 0.4933], ["Ga", 0.6667, 0.3333, 0.4933], ["Ga", 0.8333, 0.6667, 0.4933], ["Ga", 0.8333, 0.1667, 0.4933], ["N", 0.1667, 0.6667, 0.4795], ["N", 0.3333, 1.0, 0.4795], ["N", 0.1667, 0.1667, 0.4795], ["N", 0.3333, 0.5, 0.4795], ["N", 0.5, 0.8333, 0.4795], ["N", 0.5, 0.3333, 0.4795], ["N", 0.6667, 0.6667, 0.4795], ["N", 0.8333, 1.0, 0.4795], ["N", 0.6667, 0.1667, 0.4795], ["N", 0.8333, 0.5, 0.4795], ["N", 0.0, 0.8333, 0.4795], ["N", 1.0, 0.3333, 0.4795], ["Ga", 0.1667, 0.6667, 0.4372], ["Ga", 0.3333, 1.0, 0.4372], ["Ga", 0.1667, 0.1667, 0.4372], ["Ga", 0.3333, 0.5, 0.4372], ["Ga", 0.5, 0.8333, 0.4372], ["Ga", 0.5, 0.3333, 0.4372], ["Ga", 0.6667, 0.6667, 0.4372], ["Ga", 0.8333, 1.0, 0.4372], ["Ga", 0.6667, 0.1667, 0.4372], ["Ga", 0.8333, 0.5, 0.4372], ["Ga", 0.0, 0.8333, 0.4372], ["Ga", 1.0, 0.3333, 0.4372], ["N", 0.0, 0.5, 0.4234], ["N", 0.1667, 0.8333, 0.4234], ["N", 0.0, 0.0, 0.4234], ["N", 0.1667, 0.3333, 0.4234], ["N", 0.3333, 0.6667, 0.4234], ["N", 0.3333, 0.1667, 0.4234], ["N", 0.5, 0.5, 0.4234], ["N", 0.6667, 0.8333, 0.4234], ["N", 0.5, 0.0, 0.4234], ["N", 0.6667, 0.3333, 0.4234], ["N", 0.8333, 0.6667, 0.4234], ["N", 0.8333, 0.1667, 0.4234], ["Ga", 0.0, 0.5, 0.3812], ["Ga", 0.1667, 0.8333, 0.3812], ["Ga", 0.0, 0.0, 0.3812], ["Ga", 0.1667, 0.3333, 0.3812], ["Ga", 0.3333, 0.6667, 0.3812], ["Ga", 0.3333, 0.1667, 0.3812], ["Ga", 0.5, 0.5, 0.3812], ["Ga", 0.6667, 0.8333, 0.3812], ["Ga", 0.5, 0.0, 0.3812], ["Ga", 0.6667, 0.3333, 0.3812], ["Ga", 0.8333, 0.6667, 0.3812], ["Ga", 0.8333, 0.1667, 0.3812], ["N", 0.1667, 0.6667, 0.3674], ["N", 0.3333, 1.0, 0.3674], ["N", 0.1667, 0.1667, 0.3674], ["N", 0.3333, 0.5, 0.3674], ["N", 0.5, 0.8333, 0.3674], ["N", 0.5, 0.3333, 0.3674], ["N", 0.6667, 0.6667, 0.3674], ["N", 0.8333, 1.0, 0.3674], ["N", 0.6667, 0.1667, 0.3674], ["N", 0.8333, 0.5, 0.3674], ["N", 0.0, 0.8333, 0.3674], ["N", 1.0, 0.3333, 0.3674], ["H", 0.3333, 1.0, 0.3454], ["H", 0.1667, 0.1667, 0.3454], ["H", 0.3333, 0.5, 0.3454], ["H", 0.5, 0.8333, 0.3454], ["H", 0.6667, 0.6667, 0.3454], ["H", 0.6667, 0.1667, 0.3454], ["H", 0.8333, 0.5, 0.3454], ["H", 0.0, 0.8333, 0.3454], ["H", 1.0, 0.3333, 0.3454], ["Ga", 0.9983, 0.4968, 0.0008], ["Ga", 0.1699, 0.8353, 0.0024], ["Ga", 0.0014, 0.9987, 0.0026], ["Ga", 0.1641, 0.3299, 0.001], ["Ga", 0.333, 0.6671, 0.9993], ["Ga", 0.3358, 0.1648, 0.0005], ["Ga", 0.5025, 0.499, 0.9997], ["Ga", 0.6653, 0.8327, 0.9982], ["Ga", 0.5018, 0.0006, 0.9982], ["Ga", 0.6664, 0.3337, 0.0012], ["Ga", 0.8325, 0.6657, 0.9985], ["Ga", 0.8322, 0.1665, 0.001], ["N", 0.1683, 0.6666, 0.014], ["N", 0.3382, 0.0006, 0.0145], ["N", 0.1689, 0.166, 0.0144], ["N", 0.3333, 0.4993, 0.0128], ["N", 0.5, 0.8333, 0.013], ["N", 0.4984, 0.3323, 0.0143], ["N", 0.6677, 0.6677, 0.013], ["N", 0.8329, 0.9982, 0.0135], ["N", 0.6659, 0.1658, 0.0139], ["N", 0.8318, 0.5014, 0.0143], ["N", 0.9982, 0.8305, 0.0143], ["N", 0.9996, 0.3305, 0.0147], ["Ga", 0.1673, 0.6665, 0.056], ["Ga", 0.335, 0.0005, 0.0562], ["Ga", 0.1675, 0.167, 0.0564], ["Ga", 0.3336, 0.5003, 0.0555], ["Ga", 0.5001, 0.8337, 0.0553], ["Ga", 0.4997, 0.3333, 0.0561], ["Ga", 0.6674, 0.6672, 0.0553], ["Ga", 0.8325, 0.9994, 0.0558], ["Ga", 0.666, 0.1662, 0.0559], ["Ga", 0.8331, 0.5007, 0.0559], ["Ga", 0.9989, 0.832, 0.0563], ["Ga", 0.9999, 0.333, 0.0563], ["N", 0.0, 0.5, 0.0698], ["N", 0.1667, 0.8333, 0.0698], ["N", 0.0, 0.0, 0.0698], ["N", 0.1667, 0.3333, 0.0698], ["N", 0.3333, 0.6667, 0.0698], ["N", 0.3333, 0.1667, 0.0698], ["N", 0.5, 0.5, 0.0698], ["N", 0.6667, 0.8333, 0.0698], ["N", 0.5, 0.0, 0.0698], ["N", 0.6667, 0.3333, 0.0698], ["N", 0.8333, 0.6667, 0.0698], ["N", 0.8333, 0.1667, 0.0698], ["Ga", 0.0, 0.5, 0.1121], ["Ga", 0.1667, 0.8333, 0.1121], ["Ga", 0.0, 0.0, 0.1121], ["Ga", 0.1667, 0.3333, 0.1121], ["Ga", 0.3333, 0.6667, 0.1121], ["Ga", 0.3333, 0.1667, 0.1121], ["Ga", 0.5, 0.5, 0.1121], ["Ga", 0.6667, 0.8333, 0.1121], ["Ga", 0.5, 0.0, 0.1121], ["Ga", 0.6667, 0.3333, 0.1121], ["Ga", 0.8333, 0.6667, 0.1121], ["Ga", 0.8333, 0.1667, 0.1121], ["N", 0.1667, 0.6667, 0.1259], ["N", 0.3333, 1.0, 0.1259], ["N", 0.1667, 0.1667, 0.1259], ["N", 0.3333, 0.5, 0.1259], ["N", 0.5, 0.8333, 0.1259], ["N", 0.5, 0.3333, 0.1259], ["N", 0.6667, 0.6667, 0.1259], ["N", 0.8333, 1.0, 0.1259], ["N", 0.6667, 0.1667, 0.1259], ["N", 0.8333, 0.5, 0.1259], ["N", 0.0, 0.8333, 0.1259], ["N", 1.0, 0.3333, 0.1259], ["Ga", 0.1667, 0.6667, 0.1681], ["Ga", 0.3333, 1.0, 0.1681], ["Ga", 0.1667, 0.1667, 0.1681], ["Ga", 0.3333, 0.5, 0.1681], ["Ga", 0.5, 0.8333, 0.1681], ["Ga", 0.5, 0.3333, 0.1681], ["Ga", 0.6667, 0.6667, 0.1681], ["Ga", 0.8333, 1.0, 0.1681], ["Ga", 0.6667, 0.1667, 0.1681], ["Ga", 0.8333, 0.5, 0.1681], ["Ga", 0.0, 0.8333, 0.1681], ["Ga", 1.0, 0.3333, 0.1681], ["N", 0.0, 0.5, 0.1819], ["N", 0.1667, 0.8333, 0.1819], ["N", 0.0, 0.0, 0.1819], ["N", 0.1667, 0.3333, 0.1819], ["N", 0.3333, 0.6667, 0.1819], ["N", 0.3333, 0.1667, 0.1819], ["N", 0.5, 0.5, 0.1819], ["N", 0.6667, 0.8333, 0.1819], ["N", 0.5, 0.0, 0.1819], ["N", 0.6667, 0.3333, 0.1819], ["N", 0.8333, 0.6667, 0.1819], ["N", 0.8333, 0.1667, 0.1819], ["Ga", 0.0, 0.5, 0.2241], ["Ga", 0.1667, 0.8333, 0.2241], ["Ga", 0.0, 0.0, 0.2241], ["Ga", 0.1667, 0.3333, 0.2241], ["Ga", 0.3333, 0.6667, 0.2241], ["Ga", 0.3333, 0.1667, 0.2241], ["Ga", 0.5, 0.5, 0.2241], ["Ga", 0.6667, 0.8333, 0.2241], ["Ga", 0.5, 0.0, 0.2241], ["Ga", 0.6667, 0.3333, 0.2241], ["Ga", 0.8333, 0.6667, 0.2241], ["Ga", 0.8333, 0.1667, 0.2241], ["N", 0.1667, 0.6667, 0.2379], ["N", 0.3333, 1.0, 0.2379], ["N", 0.1667, 0.1667, 0.2379], ["N", 0.3333, 0.5, 0.2379], ["N", 0.5, 0.8333, 0.2379], ["N", 0.5, 0.3333, 0.2379], ["N", 0.6667, 0.6667, 0.2379], ["N", 0.8333, 1.0, 0.2379], ["N", 0.6667, 0.1667, 0.2379], ["N", 0.8333, 0.5, 0.2379], ["N", 0.0, 0.8333, 0.2379], ["N", 1.0, 0.3333, 0.2379], ["H", 0.3333, 1.0, 0.26], ["H", 0.1667, 0.1667, 0.26], ["H", 0.3333, 0.5, 0.26], ["H", 0.5, 0.8333, 0.26], ["H", 0.6667, 0.6667, 0.26], ["H", 0.6667, 0.1667, 0.26], ["H", 0.8333, 0.5, 0.26], ["H", 0.0, 0.8333, 0.26], ["H", 1.0, 0.3333, 0.26], ["O", 0.8658, 0.1787, 0.6438], ["Ta", 0.4547, 0.1255, 0.7453], ["O", 0.1841, 0.6324, 0.757], ["O", 0.0398, 0.4994, 0.6462], ["O", 0.7818, 0.9621, 0.8498], ["O", 0.7274, 0.4375, 0.8044], ["O", 0.8295, 0.3653, 0.8541], ["In", 0.3293, 0.4859, 0.9416], ["O", 0.7261, 0.9682, 0.7954], ["Ta", 0.8103, 0.9962, 0.6631], ["O", 0.7241, 0.6409, 0.713], ["O", 0.8316, 0.6655, 0.9574], ["In", 0.4818, 0.8333, 0.9332], ["O", 0.7912, 0.2315, 0.7738], ["O", 0.339, 0.6628, 0.9585], ["O", 0.0089, 0.5821, 0.8117], ["O", 0.7043, 0.6241, 0.9043], ["In", 0.9873, 0.1731, 0.9378], ["O", 0.3487, 0.7986, 0.6942], ["Ta", 0.9568, 0.4315, 0.8875], ["O", 0.6556, 0.3314, 0.6476], ["O", 0.6691, 0.4784, 0.8564], ["O", 0.7235, 0.7416, 0.775], ["In", 0.5656, 0.5973, 0.8709], ["O", 0.0608, 0.2819, 0.8087], ["Ta", 0.7657, 0.7987, 0.7355], ["O", 0.8832, 0.5253, 0.7522], ["O", 0.6547, 0.8333, 0.9585], ["O", 0.6691, 0.8554, 0.6415], ["O", 0.3885, 0.849, 0.894], ["O", 0.4968, 0.0433, 0.6431], ["In", 0.0127, 0.6563, 0.9414], ["O", 0.3686, 0.4519, 0.9006], ["O", 0.1609, 0.3188, 0.9605], ["O", 0.2094, 0.8956, 0.8479], ["O", 0.9625, 0.2638, 0.8996], ["O", 0.2413, 0.0883, 0.8043], ["O", 0.5806, 0.7831, 0.7256], ["O", 0.9648, 0.9815, 0.6434], ["O", 0.1038, 0.5855, 0.9094], ["Ta", 0.1994, 0.4081, 0.8328], ["Ta", 0.0273, 0.342, 0.6762], ["In", 0.1827, 0.7705, 0.883], ["O", 0.9908, 0.4887, 0.9627], ["O", 0.0624, 0.704, 0.6927], ["O", 0.1131, 0.4545, 0.8606], ["Ta", 0.7567, 0.824, 0.8138], ["O", 0.831, 0.6679, 0.6483], ["In", 0.6596, 0.5324, 0.674], ["O", 0.5906, 0.7176, 0.834], ["O", 0.5026, 0.4921, 0.9599], ["O", 0.3423, 0.1725, 0.646], ["O", 0.5429, 0.0576, 0.8392], ["O", 0.1599, 0.2905, 0.7011], ["In", 0.6197, 0.2625, 0.8699], ["Ta", 0.4987, 0.1803, 0.6665], ["O", 0.9163, 0.3763, 0.7009], ["O", 0.2126, 0.1446, 0.9091], ["Ta", 0.1831, 0.6859, 0.7942], ["In", 0.57, 0.0042, 0.795], ["O", 0.9767, 0.6158, 0.8685], ["In", 0.9192, 0.137, 0.7789], ["O", 0.3787, 0.4281, 0.8479], ["O", 0.4028, 0.1849, 0.8541], ["O", 0.516, 0.0051, 0.9581], ["O", 0.0965, 0.1517, 0.7551], ["O", 0.9581, 0.9701, 0.7997], ["O", 0.8485, 0.7267, 0.8295], ["In", 0.9531, 0.0991, 0.8714], ["O", 0.4925, 0.3337, 0.6897], ["Ta", 0.1619, 0.0034, 0.9397], ["O", 0.1543, 0.2227, 0.8593], ["Ta", 0.3331, 0.2809, 0.881], ["O", 0.161, 0.8468, 0.9629], ["O", 0.0924, 0.8471, 0.9125], ["O", 0.6585, 0.9972, 0.6857], ["O", 0.3325, 0.6949, 0.6408], ["O", 0.1763, 0.5272, 0.6913], ["O", 0.2699, 0.0628, 0.7471], ["In", 0.5863, 0.9364, 0.8702], ["O", 0.8549, 0.8985, 0.6937], ["O", 0.1531, 0.8103, 0.644], ["O", 0.8366, 0.0074, 0.7396], ["O", 0.4889, 0.1357, 0.787], ["O", 0.9741, 0.8841, 0.7411], ["Ta", 0.1986, 0.6806, 0.6666], ["O", 0.2614, 0.5773, 0.8117], ["In", 0.7673, 0.8038, 0.9267], ["Ta", 0.5198, 0.9008, 0.7119], ["O", 0.6471, 0.1171, 0.8956], ["O", 0.1147, 0.8206, 0.7831], ["O", 0.4911, 0.5002, 0.6469], ["O", 0.8268, 0.162, 0.9611], ["O", 0.1295, 0.0286, 0.694], ["Ta", 0.7467, 0.3726, 0.7696], ["O", 0.3149, 0.1277, 0.9613], ["O", 0.0184, 0.0065, 0.9617], ["O", 0.5062, 0.9768, 0.749], ["O", 0.3531, 0.8655, 0.805], ["O", 0.5041, 0.3099, 0.9014], ["Ta", 0.3458, 0.0327, 0.8263], ["O", 0.8028, 0.3996, 0.9122], ["O", 0.5933, 0.7896, 0.899], ["O", 0.9253, 0.1497, 0.6919], ["O", 0.9185, 0.9969, 0.9109], ["O", 0.164, 0.3349, 0.645], ["In", 0.6459, 0.4625, 0.9329], ["Ta", 0.8451, 0.5562, 0.8369], ["In", 0.0393, 0.5632, 0.7241], ["O", 0.5894, 0.3176, 0.7445], ["In", 0.6824, 0.1897, 0.9374], ["O", 0.4854, 0.0889, 0.704], ["Ta", 0.1008, 0.9762, 0.775], ["In", 0.0054, 0.8388, 0.6715], ["O", 0.6444, 0.3209, 0.9621], ["Ta", 0.029, 0.0867, 0.7164], ["In", 0.3187, 0.3344, 0.671]]}, "definitions": "The barrier for holes is the channel's valence edge less the insulator's, and that for electrons is the insulator's conduction edge less the channel's. By our own rule, the glass's valence edge passes over one filled level for every 20 anions, which in oxides usually puts it 0.2 to 0.7 eV under the highest, and with nitrogen can put it further. Its conduction edge passes over up to as many empty levels that are spread over fewer than ten atoms.", "run_times": ["r²SCAN and HSE06 on the channel's crystal (4 atoms): 11 s on 16 vCPUs (Intel Xeon).", "melt, quench and vibrations of the glass with PET-MAD, 6 runs (108 atoms): 1,815 to 2,124 s each on 4 vCPUs (AMD EPYC).", "r²SCAN relaxation of the glass in the DFT code, 6 runs (108 atoms): 241 to 476 s each on 16 vCPUs (AMD EPYC).", "levels of the glass in the DFT code, once with HSE06 and twice with dielectric-dependent PBE0, 6 runs (108 atoms): 308 to 527 s each on 16 vCPUs (AMD EPYC, Intel Xeon).", "melt and quench of the insulator on the channel with PET-MAD, 10 runs (285 atoms): 1,039 to 3,995 s each on 16 vCPUs (AMD EPYC).", "r²SCAN relaxation of the stack in the DFT code, 10 runs (375 atoms): 354 to 911 s each on 16 vCPUs (AMD EPYC, Intel Xeon)."]}